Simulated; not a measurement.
{"formula": "BaNb3S6", "space_group": "P6_3/mcm", "property": "band gap", "method": {"name": "HSE06, without phonons or spin–orbit coupling", "program": "dft", "known_error": "In our tests HSE06 closed several narrow gaps, of up to 0.3 eV, and an optical one of 0.75 eV. A zero can also be false where the real crystal has a lower symmetry."}, "notes": ["The calculation keeps the crystal's symmetry, so it could miss a gap that needs orbitals or charges to order, or atoms to pair."], "structure": {"cell": {"a": 5.856, "c": 15.876}, "sites": [["Ba", "2b", 0, 0, 0], ["Nb", "2a", 0, 0, 0.25], ["Nb", "4c", "1/3", "2/3", 0.25], ["S", "12k", 0.3361, 0, 0.1528]], "relaxed_in": "r²SCAN", "starting_structure": "a guess, made by putting other elements into another crystal's structure, and relaxing or resizing it with learned potentials"}, "values": {"band_gap_eV": 0.0}, "ground_state": {"method": "r²SCAN", "program": "dft", "energy_above_hull_meV_per_atom": 0, "band_gap_eV": 0.0, "magnetic_order": "none"}, "run_times": {"this_property": ["HSE06 single point with band energies (20 atoms, 50 k-points, bands at 4 k-points): 41 s on 16 vCPUs (AMD EPYC).", "HSE06 single point (20 atoms, 50 k-points): 30 s on 16 vCPUs (AMD EPYC).", "Together these used 19 vCPU-minutes."]}}